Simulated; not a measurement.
{"formula": "Zn4P6N12S", "space_group": "I-43m", "property": "point defect", "of": {"defect": "interstitial H"}, "method": {"name": "HSE06 supercell at one k-point, with the atoms held where r²SCAN left them after a search in PBEsol, and corrected for its size", "program": "VASP 6.6.1, with our DFT code for the band gap and the permittivities, and pydefect 0.10.1 for the correction", "known_error": "Hydrogen's levels were 0.09 eV from measured ones on average in eight semiconductors, though in wide gaps it came out deep where a shallow state is also seen."}, "notes": ["Charges from +1 to −1 were calculated, in a supercell of 92 atoms whose images lie 11.6 Å apart. There, at one mean-value k-point, away from Γ, VASP relaxed eleven defect structures with PBEsol, and then, with r²SCAN, the best at each charge that the defect held. A relaxation stops, often at its first step in the second functional, once it is predicted to gain under 4 meV more in the first or 8 meV in the second, and that gain is counted. One that runs out of steps may have up to 50 meV left. The size correction (after Kumagai and Oba) uses a static permittivity of 8.1.", "Only its likeliest places were calculated, so a lower one may have been missed. Only the nearest neighbours are listed, so longer bonds may be left out.", "The remaining notes are on the crystal's structure and ground state.", "The gap in r²SCAN is typically 20 to 30% too narrow, by our tests."], "caution": "Some of these results are doubtful; see the notes after them.", "values": {"host_band_gap_eV": 5.83, "stable_charges": [1, -1], "transition_levels": [{"charges": "+1/-1", "above_valence_band_eV": 3.8, "below_conduction_band_eV": 2.03}]}, "structure": {"cell": {"a": 8.176}, "sites": [["Zn", "8c", 0.1658, 0.1658, 0.1658], ["P", "12d", 0.25, 0.5, 0], ["N", "24g", 0.1401, 0.1401, 0.41], ["S", "2a", 0, 0, 0]], "relaxed_in": "r²SCAN", "starting_structure": "a calculated one from the Materials Project"}, "ground_state": {"method": "r²SCAN", "program": "our DFT code", "energy_above_hull_meV_per_atom": 0, "magnetic_order": "none"}, "notes_on_the_results": {"notes": ["VASP then ran HSE06 on three of the defect's structures and on the perfect cell, with the atoms held. Those are the states that were stable in r²SCAN or might become so, and the hybrid hasn't tested any other charge. The valence-band top is the perfect cell's highest level, moved by r²SCAN's step from its k-point to the true top, and the gap of 5.8 eV is HSE06's by our DFT code.", "As the Fermi level rises through the gap, the defect's charge goes from +1 to −1. (+1/−1) lies 3.80 eV above the valence-band top and 2.03 eV below the conduction-band bottom. It takes more than one electron at once (negative U), and there the charge 0 lies 0.61 eV higher.", "Counting from the valence-band top, the study from r²SCAN's energies, in the same gap, has (+1/−1) at 3.77 eV.", "At a charge of +1, it has 1 N at 1.04 Å. At a charge of −1, it has 1 P at 1.47 Å.", "HSE06 often makes so wide a gap too narrow, by a few tenths of an eV or, in the widest, by over 2 eV, so levels may lie further from one edge or both than is given, and one just inside the true gap may be missed."]}, "run_times": {"this_property": ["Our DFT code, r²SCAN single point (23 atoms, 32 k-points): 10 s on 4 vCPUs (AMD EPYC).", "Our DFT code, HSE06 single point with band energies (23 atoms, 3×3×3 k-mesh, bands at 4 k-points): 62 s on 16 vCPUs (AMD EPYC).", "Our DFT code, r²SCAN single point with band energies (23 atoms, 4×4×4 k-mesh, bands at 4 k-points): 13 s on 4 vCPUs (AMD EPYC).", "Our DFT code, r²SCAN DFPT Γ-point phonons, permittivity and Born charges with their ground state (23 atoms, 32 k-points, further k-points of its own for the field's response): 43 s on 16 vCPUs (AMD EPYC).", "pydefect, finite-size charge corrections, 13 runs: 2 to 3 s each on 4 vCPUs, summing to 27 s.", "Its runs, timed or not, include those on the perfect crystal, and the semilocal search for the defect's structures."]}}